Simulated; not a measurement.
{"formula": "Y2GeS", "space_group": "I4_1/amd", "property": "band gap", "method": {"name": "HSE06, without phonons or spin–orbit coupling", "program": "dft", "known_error": "In our tests HSE06 closed several narrow gaps, of up to 0.3 eV, and an optical one of 0.75 eV. A zero can also be false where the real crystal has a lower symmetry."}, "notes": ["The calculation keeps the crystal's symmetry, so it could miss a gap that needs orbitals or charges to order, or atoms to pair."], "structure": {"origin_choice": 2, "cell": {"a": 5.723, "c": 11.478}, "sites": [["Y", "8e", 0, 0.25, 0.125], ["Ge", "4a", 0, 0.75, 0.125], ["S", "4b", 0, 0.25, 0.375]], "relaxed_in": "r²SCAN", "starting_structure": "a calculated one from the Alexandria database"}, "values": {"band_gap_eV": 0.0}, "ground_state": {"method": "r²SCAN", "program": "dft", "energy_above_hull_meV_per_atom": 0, "band_gap_eV": 0.0, "magnetic_order": "none"}, "notes_on_the_results": {"notes": ["The valence and conduction bands overlap, by at least 0.58 eV."]}, "run_times": {"this_property": ["HSE06 single point with band energies (8 atoms, 75 k-points, bands at 9 k-points): 82 s on 16 vCPUs (AMD EPYC)."]}}